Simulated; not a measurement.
{"formula": "BiTaO4", "space_group": "Pnna", "property": "relaxed structure and ground state", "method": {"name": "revPBE+D3", "program": "dft", "in_general": "The crystal is relaxed with density functional theory in a plane-wave PAW code, using revPBE+D3, with spin. That is revPBE, a GGA functional, with the D3(BJ) correction for dispersion forces. DFT starts from a learned potential's guess (PET-MAD or PET-OMat) where that lies near the starting structure, and from the starting structure too where the guess goes far. A few collinear magnetic orders are tried wherever a moment survives, and the relaxation keeps the starting symmetry unless such an order lowers it. All this is at 0 K, for perfectly ordered crystals, without zero-point energy, spin–orbit coupling or a Hubbard U.", "caveats": ["Spin–orbit coupling, which is left out, may narrow this gap. In our tests on 266 insulators with bismuth, pooled over methods from PBE and r²SCAN to hybrids and G₀W₀, it took 0.45 eV off the gap in the median, and up to 1.7."]}, "values": {"volume_Å3_per_atom": 13.93, "density_g_per_cm3": 9.02, "formation_energy_eV_per_atom": -2.158, "band_gap_eV": 3.11, "least_direct_gap_eV": 3.14, "magnetic_order": "none"}, "structure": {"cell": {"a": 5.688, "b": 11.783, "c": 4.987}, "sites": [["Bi", "4c", 0.25, 0, 0.2271], ["Ta", "4d", 0.6394, 0.25, 0.25], ["O", "8e", 0.0849, 0.098, 0.9135], ["O", "8e", 0.1406, 0.6935, 0.005]], "relaxed_in": "revPBE+D3", "starting_structure": "a measured one from the Crystallography Open Database", "before_relaxation": {"space_group": "Pnna", "cell": {"a": 5.638, "b": 11.773, "c": 4.961}, "sites": [["Bi", "4c", 0.25, 0, 0.2208], ["Ta", "4d", 0.6371, 0.25, 0.25], ["O", "8e", 0.081, 0.093, 0.906], ["O", "8e", 0.136, 0.697, 0.037]]}}, "measured": ["Measured at an unlisted temperature: a = 5.638 Å, b = 11.773 Å and c = 4.961 Å (Lee et al., Journal of Solid State Chemistry 174, 310, 2003; COD 1532721). The relaxed volume is 1.5% larger. In the measured cell, the relaxed fractional coordinates put every atom within 0.17 Å of its measured place."], "notes_on_the_results": {"notes": ["Relaxed BiTaO₄: space group Pnna, 24 atoms in the primitive cell, 13.93 Å³ per atom, 9.02 g/cm³", "Neighbours: Bi has 6 O (2 at 2.16, 2 at 2.34 and 2 at 2.71 Å). Ta has 6 O (2 at 1.90, 2 at 1.99 and 2 at 2.11 Å) [TaO₆ octahedron, uneven bonds, angles 81 to 98°]. O1 has 1 Ta at 1.99 Å and 2 Bi at 2.16 and 2.34 Å. O2 has 2 Ta at 1.90 and 2.11 Å (140° apart) and 1 Bi at 2.71 Å. The shortest Bi–Bi distance is 3.64 Å, Bi–Ta 3.69 Å and Ta–Ta 3.78 Å.", "DFT ends in this structure both from the starting structure and from a learned potential's guess.", "Formation energy: −2.158 eV per atom, from rhombohedral Bi (space group R-3m), bcc Ta (space group Im-3m) and O₂ molecules.", "Magnetism: no moments survive from a start with parallel spins.", "Band gap (revPBE+D3): 3.11 eV, indirect, from Γ to a point near k = (0.19, 0, 0). At their nearest, the two edges' k-points lie 0.21 Å⁻¹ apart. The least direct gap is 3.14 eV, at Γ. Spin–orbit coupling, which is left out, may narrow this gap. In our tests on 266 insulators with bismuth, pooled over methods from PBE and r²SCAN to hybrids and G₀W₀, it took 0.45 eV off the gap in the median, and up to 1.7. Here k is in the reciprocal axes of the conventional cell."]}, "run_times": {"this_calculation": ["revPBE+D3 single point, 3 runs (24 atoms): from 21 s (120 k-points) to 36 s (24 k-points, spin-polarised) on 4 vCPUs (Intel Xeon), summing to 90 s.", "revPBE+D3 relaxation, 2 runs (24 atoms): 78 s (24 k-points, 7 steps) and 1.9 min (16 k-points, 10 steps) on 4 vCPUs (Intel Xeon).", "revPBE+D3 single point with band energies (24 atoms, 24 k-points, bands at 71 k-points): 10 s on 16 vCPUs (AMD EPYC).", "revPBE+D3 single point with band energies (24 atoms, 24 k-points, bands at 16 k-points): 14 s on 4 vCPUs (Intel Xeon).", "s-dftd3, D3 dispersion energies at several volumes (24 atoms): 1 s on 4 vCPUs (AMD EPYC).", "Together these used 23 vCPU-minutes."]}}